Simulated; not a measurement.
{"formula": "Hf3Pd2CuZn3", "space_group": "P-62m", "property": "orbital make-up of the electronic states", "method": {"name": "r²SCAN, with Löwdin's projections of the states", "program": "our DFT code", "known_error": "In our tests on 61 crystals, our DFT code and VASP agreed within 0.05 eV on a centre and 1 point on a share nine times in ten, but another choice of orbitals often changes a share by 10 to 60% of itself, and typically moves a centre by 0.1 eV, or by 0.3 for an early metal's d and 0.7 for a metal's p."}, "notes": ["Our DFT code projects the states on free atoms' orbitals, made orthogonal by Löwdin's method, and our own script averages over energy, so counts and shares are approximate.", "A shell's centre is the mean energy of the middle 80% of its filled states, over all its element's atoms, and its marks are the means around their 10% and 90% points. Its count includes its share of the bonds, so a formally empty shell has one too.", "In our tests against measurement (in arXiv:1505.05245 and arXiv:2007.11150), r²SCAN put the d states of Zn and Cd 1.6 to 3.2 eV too high.", "Energies are from the Fermi level, and states are counted down to −12 eV, or −17 for Hf 5d and Zn 3d. A shell may have gaps between its marks, so its centre is a mean and needn't be a level. Weight in a distant band can pull a mark far out, and the centre too.", "Densities of states are of both spins, and are converged to about 5%, except beside narrow peaks and in dips. Those at the Fermi level are averaged over about 0.1 eV, so beside a steep edge they take in its tail.", "The rest of the states lies in shells that aren't named, such as most elements' outer s, or in no orbital, as between the atoms. Most metals' empty p shells aren't projected on, so their neighbours' counts and shares take in part of that weight.", "These states are calculated without spin–orbit coupling, which would split Hf 5d."], "values": {"filled_shells": {"Hf 5d": {"electrons_per_atom": 3.2, "centre_eV": -2.44, "lower_mark_eV": -5.7, "upper_mark_eV": -0.3}, "Pd 4d": {"electrons_per_atom": 9.2, "centre_eV": -4.26, "lower_mark_eV": -5.3, "upper_mark_eV": -3.0}, "Cu 3d": {"electrons_per_atom": 9.7, "centre_eV": -3.36, "lower_mark_eV": -4.2, "upper_mark_eV": -2.7}, "Zn 3d": {"electrons_per_atom": 9.9, "centre_eV": -7.27, "lower_mark_eV": -7.5, "upper_mark_eV": -6.9}}, "states_at_the_fermi_level_per_eV_per_atom": 0.69, "mean_states_per_eV_per_atom_in_ranges_from_the_fermi_level": {"−1.5 to 0 eV": 0.56, "−0.3 to 0 eV": 0.66, "0 to 0.3 eV": 0.54, "0 to 1.5 eV": 0.45}, "shares_at_the_fermi_level_percent": {"Hf 5d": 57, "Pd 4d": 6, "Cu 3d": 2, "Zn 3d": 1, "the rest": 35}, "states_at_the_fermi_level_per_eV_per_atom_of_its_element": {"Hf 5d": 1.18, "Pd 4d": 0.17, "Cu 3d": 0.13, "Zn 3d": 0.014}}, "structure": {"cell": {"a": 7.123, "c": 3.377}, "sites": [["Hf", "3f", 0.4002, 0, 0], ["Pd", "2d", "1/3", "2/3", 0.5], ["Cu", "1a", 0, 0, 0], ["Zn", "3g", 0.7433, 0, 0.5]], "relaxed_in": "r²SCAN", "starting_structure": "a calculated one from the Alexandria database"}, "ground_state": {"method": "r²SCAN", "program": "our DFT code", "energy_above_hull_meV_per_atom": 9, "magnetic_order": "none"}, "notes_on_the_results": {"notes": ["Within 1.5 eV of the Fermi level the density of states, per eV and atom and averaged over about 0.1 eV, is highest (0.69) at the Fermi level. It stays above half of that from −1.53 to +0.28 eV, which reaches beyond those 1.5 eV. Within 1.5 eV of the Fermi level it is lowest (0.22) at +1.20 eV."]}, "run_times": {"this_property": ["Our DFT code, r²SCAN single point with density of states (9 atoms, 396 k-points, 2,299-point k-mesh for the density of states): 50 s on 16 vCPUs (Intel Xeon)."]}}